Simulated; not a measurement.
{"formula": "Zr3NbC2N2", "space_group": "R-3m", "property": "phonon-limited electrical resistivity", "method": {"name": "Harmonic phonons and their coupling to the electrons by linear response in r²SCAN, without spin–orbit coupling, and then the Boltzmann equation, whose result our own script scales to the converged plasma energy", "program": "dft", "known_error": "In our tests it gave 0.35 to 1.6 times the measured resistivities of 37 compounds, and typically 0.85 times."}, "notes": ["The mesh of phonons stands for a supercell 13 Å wide. The electrons' smearing of 0.4 eV, with which the phonons were calculated, can hide a weak charge-density wave. For the sums over the Fermi surface, the phonons and their coupling were interpolated onto a much denser mesh.", "The resistivity that is given without an axis is the inverse of the conductivity's mean over directions, the mean free path is a mean too, and the plasma energy a root mean square.", "The wire is a square one along the best of three directions at right angles, whose walls scatter every electron diffusely. Wires in other directions may differ: in our two tests on cubic metals, they gave up to 7% more in NiAl, and about twice as much in ReO₃.", "In our tests on 20 superconductors, λ in r²SCAN was typically 1.5 times the value inferred from experiment."], "caution": "Some of these results are doubtful; see the notes after them.", "structure": {"cell": {"a": 3.248, "c": 31.789}, "sites": [["Zr", "3a", 0, 0, 0], ["Zr", "6c", 0, 0, 0.248], ["Nb", "3b", 0, 0, 0.5], ["C", "6c", 0, 0, 0.1265], ["N", "6c", 0, 0, 0.3744]], "relaxed_in": "r²SCAN", "starting_structure": "a calculated one, made by putting other elements into a structure from the Materials Project or the Crystallography Open Database and relaxing it with the learned potential PET-OMat"}, "values": {"resistivity_300K_microohm_cm": 23, "resistivity_by_axis_300K_microohm_cm": {"a": 21, "c": 26}, "resistivity_rise_300K_percent_per_K": 0.44, "resistivity_77K_microohm_cm": 2.1, "resistivity_of_8nm_wire_along_best_of_three_axes_300K_microohm_cm": 33, "current_weighted_mean_free_path_300K_nm": 4.7, "drude_lifetime_300K_fs": 5.6, "electronic_thermal_conductivity_by_wiedemann_franz_300K_W_per_m_K": 32, "plasma_energy_eV": 6.2, "plasma_energy_by_axis_eV": {"a": 6.4, "c": 5.7}, "root_mean_square_fermi_speed_1e6_m_per_s": 0.77, "states_of_both_spins_at_fermi_level_per_eV_per_atom": 0.3, "electron_phonon_coupling_lambda": 0.73, "transport_electron_phonon_coupling": 0.9, "phonon_energy_below_which_half_of_the_transport_coupling_lies_meV": 26, "phonon_energy_below_which_half_of_the_resistivity_at_77K_lies_meV": 20}, "ground_state": {"method": "r²SCAN", "program": "dft", "energy_above_hull_meV_per_atom": 6, "magnetic_order": "none"}, "notes_on_the_results": {"notes": ["In μΩ cm, the resistivity is 1207 times the transport coupling, λ_tr, over the square of the plasma energy in eV, times 0.84 for how fully 300 K excites the phonons, and times 0.95 for the rest: the current favours the states that scatter least, and the bands change within kT of the Fermi level. The rise with temperature and the value at 77 K are by Ziman's formula, which at 77 K lay 10 to 80% above the full Boltzmann equation in our tests.", "The mean free path isn't scaled to the converged plasma energy, and its convergence with the mesh for the Fermi surface wasn't checked. With an eighth of the points on the mesh for the Fermi surface, the resistivity comes out 2% lower, and the wire's differs by 1%. The full mesh's density of states is within 3% of the converged one. The phonons' own mesh wasn't refined. At q = (0, 0, 1.5) and q = (0.5, 0, 0.5) in the reciprocal axes of the cell that is given, where a distortion would double the primitive cell, the phonons are merely interpolated, so an instability there could be missed."]}, "run_times": {"this_property": ["r²SCAN single point, 2 runs (8 atoms): 6 s (98 k-points) and 12 s (1,024 k-points) on 4 vCPUs (Intel Xeon).", "r²SCAN relaxation (8 atoms, 432 k-points, 4 steps): 14 s on 4 vCPUs (Intel Xeon).", "r²SCAN relaxation (8 atoms, 1,024 k-points, 5 steps): 12 s on 16 vCPUs (Intel Xeon).", "r²SCAN DFPT electron–phonon coupling with its ground state, Boltzmann resistivity and Eliashberg equations (8 atoms, 432 k-points, 16-point q-mesh, 8,192-point fine k- and q-mesh): 15 min on 60 vCPUs (Intel Xeon).", "Together these used 15 vCPU-hours."]}}